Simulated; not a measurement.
{"formula": "Y2Cu3Zn", "space_group": "Fmmm", "property": "relaxed structure and formation energy", "method": {"name": "r²SCAN", "program": "dft", "known_error": "On alloys and other crystals with few anions or none in our tests, it missed measured formation enthalpies by 0.05 eV per atom and volumes by 1.5% on average. Its competing phases and elements may have used any of our builds. Put on one zero, their energies agreed within 0.13 meV per atom in nine of ten, but about one magnetic run in fifty ended in another state."}, "notes": ["A learned potential took the relaxation's first steps, and DFT finished it. No distortion of lower symmetry was looked for, except any that an order of spins or orbitals brings, so the crystal may be unstable against one.", "The hull is built from a list of measured and predicted phases of these elements, in the same method. Most of those were relaxed by a learned potential and then loosely by DFT, which in a few left the potential's cell as it was.", "In our tests the cohesive energies of 22 transition metals missed by 0.4 eV per atom on average, and a compound carries its elements' errors in proportion.", "The states at the Fermi level are averaged over about 0.1 eV.", "A label such as Y1 counts that element's sites, in the structure's order.", "The formation energy is relative to hcp Y (ferromagnetic in r²SCAN, unlike the real metal; the moments lower that metal by about 40 meV per Y atom), fcc Cu and hcp Zn."], "caution": "Some of these results are doubtful; see the notes after them.", "values": {"formation_energy_eV_per_atom": -0.273, "energy_above_hull_meV_per_atom": 23, "cohesive_energy_eV_per_atom": 3.84, "band_gap_eV": 0.0, "states_at_fermi_level_per_eV_per_atom": 0.72, "unenhanced_sommerfeld_coefficient_mJ_per_K2_per_mol_of_atoms": 1.7, "density_g_per_cm3": 6.42, "volume_Å3_per_atom": 18.71, "magnetic_order": "none", "dimensions_of_bonding": 3, "is_polar": false, "nearest_neighbours_Å": {"Cu–Cu": 2.44, "Cu–Zn": 2.45, "Y–Cu": 3.01}, "neighbours": {"Y1": "8 Cu (4 at 3.04 and 4 at 3.05 Å), 4 Zn at 3.04 Å and 2 Y at 3.62 Å", "Y2": "10 Cu (2 at 3.01, 4 at 3.02 and 4 at 3.06 Å), 2 Zn at 3.06 Å and 2 Y at 3.55 and 3.68 Å", "Cu1": "2 Cu at 2.44 Å, 1 Zn at 2.46 Å and 6 Y (2 at 3.01 and 4 at 3.05 Å)", "Cu2": "2 Cu at 2.44 Å, 1 Zn at 2.45 Å and 6 Y (2 at 3.02, 2 at 3.04 and 2 at 3.06 Å)", "Zn": "3 Cu (2 at 2.45 and 1 at 2.46 Å) and 6 Y (4 at 3.04 and 2 at 3.06 Å)"}, "lowest_mixture_of_other_formulas": [{"formula": "YCu2", "space_group": "Imma", "share_of_atoms": 0.75, "formation_energy_eV_per_atom": -0.244, "structure_is_from": "the Materials Project"}, {"formula": "YZn2", "space_group": "Imma", "share_of_atoms": 0.25, "formation_energy_eV_per_atom": -0.453, "structure_is_by_analogy": true}], "energy_above_that_mixture_meV_per_atom": 23}, "structure": {"cell": {"a": 7.234, "b": 8.473, "c": 14.653}, "sites": [["Y", "8f", 0.25, 0.25, 0.25], ["Y", "8g", 0.2454, 0, 0], ["Cu", "8i", 0, 0, 0.1659], ["Cu", "16m", 0, 0.2497, 0.0832], ["Zn", "8i", 0, 0, 0.3336]], "relaxed_in": "r²SCAN", "before_relaxation": {"source": "a calculated one from the Alexandria database", "space_group": "Fmmm", "cell": {"a": 7.121, "b": 8.667, "c": 14.815}, "sites": [["Y", "8f", 0.25, 0.25, 0.25], ["Y", "8g", 0.2461, 0, 0], ["Cu", "8i", 0, 0, 0.1656], ["Cu", "16m", 0, 0.2498, 0.0834], ["Zn", "8i", 0, 0, 0.3333]]}}, "notes_on_the_results": {"notes": ["Another structure of this formula, one from Alexandria in space group Cm, lies 16 meV per atom below the crystal. That structure has a formation energy of −0.290 eV per atom and 18.1 Å³ per atom, and is listed with 6 atoms in its primitive cell. On its own mesh of k-points, that structure's gap is zero in r²SCAN.", "No lower state came from starting with parallel or opposed spins."]}, "run_times": {"relaxation_and_ground_state": ["The learned potential PET-MAD, first guess at the structure, which DFT may not use (12 atoms): 10 s on 4 vCPUs (AMD EPYC).", "r²SCAN single point, 4 runs (12 atoms): from 16 s (189 k-points, light settings) to 40 s (384 k-points) on 4 vCPUs (Intel Xeon), summing to 1.8 min.", "r²SCAN single point, 8 runs (spin-polarised, light settings): from 7 s (12 atoms, 189 k-points) to 32 s (24 atoms, 96 k-points) on 16 vCPUs, summing to 2.0 min.", "r²SCAN relaxation (12 atoms, 189 k-points, 5 steps): 14 s on 16 vCPUs (Intel Xeon).", "r²SCAN single point with band energies (12 atoms, 192 k-points, bands at 193 k-points): 22 s on 16 vCPUs (Intel Xeon).", "Together these used 49 vCPU-minutes."]}}